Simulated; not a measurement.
{"formula": "CaCuAg2Al2", "space_group": "Cmmm", "property": "electric field gradients and quadrupole couplings", "method": {"name": "r²SCAN", "program": "dft", "known_error": "In our tests on 74 crystals, 83 quadrupole couplings of various elements lay typically 10% from the measured ones, and within 25% four times in five, though small ones can be far off."}, "notes": ["The gradients are for atoms at rest. Vzz is the tensor's principal value of largest size. A coupling is the size of eQVzz/h, for the isotope's tabulated quadrupole moment Q (Stone, IAEA, INDC(NDS)-0833, 2021)."], "caution": "Some of these results are doubtful; see the notes after them.", "structure": {"cell": {"a": 5.768, "b": 9.192, "c": 4.171}, "sites": [["Ca", "2a", 0, 0, 0], ["Cu", "2c", 0.5, 0, 0.5], ["Ag", "4f", 0.25, 0.25, 0.5], ["Al", "4i", 0, 0.3505, 0]], "relaxed_in": "r²SCAN", "starting_structure": "a calculated one from the Open Quantum Materials Database"}, "values": {"sites": {"Ca": {"Vzz_1e21_V_per_m2": -1.02, "asymmetry": 0.86, "isotope": "43Ca", "quadrupole_coupling_size_MHz": 1.0, "highest_NQR_line_MHz": 0.198}, "Cu": {"Vzz_1e21_V_per_m2": 0.33, "asymmetry": 0.84, "Vzz_axis": "along b", "isotope": "63Cu", "quadrupole_coupling_size_MHz": 1.75, "highest_NQR_line_MHz": 0.973}, "Ag": {"Vzz_1e21_V_per_m2": 6.78, "asymmetry": 0.68}, "Al": {"Vzz_1e21_V_per_m2": -2.08, "asymmetry": 0.69, "isotope": "27Al", "quadrupole_coupling_size_MHz": 7.37, "highest_NQR_line_MHz": 2.05}}}, "ground_state": {"method": "r²SCAN", "program": "dft", "energy_above_hull_meV_per_atom": 39, "magnetic_order": "none"}, "notes_on_the_results": {"notes": ["At Cu, a coarser mesh of k-points changes the gradient by 10%.", "By Löwdin's projections, Cu's d orbitals hold 9.74 electrons, and dxy + dx²−y² − (dxz + dyz)/2 − dz² is +0.01, with z along the axis of Vzz. These counts move charge from anions to cations, so they compare only between sites with like neighbours, and to about 0.03 electron. A positive imbalance makes Vzz more positive, but uneven p orbitals, which aren't counted, often outweigh it.", "At Ca, Ag and Al, a coarser mesh of k-points may change the gradient by up to a quarter, or by 0.04 × 10²¹ V/m² where it is small.", "Where the asymmetry is near 1, Vzz's sign and axis say little."]}, "run_times": {"this_property": ["r²SCAN single point with electric field gradients, 2 runs (6 atoms): 10 s (1,872 k-points) and 17 s (3,510 k-points) on 16 vCPUs (AMD EPYC).", "r²SCAN single point (6 atoms, 768 k-points): 21 s on 4 vCPUs (AMD EPYC).", "Together these used 8.6 vCPU-minutes."]}}